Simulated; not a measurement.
{"formula": "AgHfGe2O7", "space_group": "C2", "property": "orbital make-up of the electronic states", "method": {"name": "r²SCAN, with Löwdin's projections of the states", "program": "our DFT code", "known_error": "In our tests on 61 crystals, our DFT code and VASP agreed within 0.05 eV on a centre and 1 point on a share nine times in ten, but another choice of orbitals often changes a share by 10 to 60% of itself, and typically moves a centre by 0.1 eV, or by 0.3 for an early metal's d and 0.7 for a metal's p."}, "notes": ["Our DFT code projects the states on free atoms' orbitals, made orthogonal by Löwdin's method, and our own script averages over energy, so counts and shares are approximate.", "A shell's centre is the mean energy of the middle 80% of its filled states, over all its element's atoms, and its marks are the means around their 10% and 90% points. Its count includes its share of the bonds, so a formally empty shell has one too.", "What a shell has below the lowest energy that is counted, as in the 2s bands of N, O and F, is left out, so its count can be short.", "Energies are from the valence-band top, and states are counted down to −12 eV, or −17 for Ge 4s. A shell may have gaps between its marks, so its centre is a mean and needn't be a level. Weight in a distant band can pull a mark far out, and the centre too.", "The shares of the highest filled and the lowest empty state are means over any states that are degenerate with them. Those within 0.3 eV can differ, since a flatter band nearby can outweigh that state.", "The rest of the states lies in shells that aren't named, such as most elements' outer s, or in no orbital, as between the atoms. Most metals' empty p shells aren't projected on, so their neighbours' counts and shares take in part of that weight.", "These states are calculated without spin–orbit coupling, which would split Hf 5d.", "The remaining notes are on the crystal's structure and ground state.", "r²SCAN can choose the wrong magnetic order, or give one to a crystal that really has none."], "caution": "The crystal's structure or ground state is in some doubt; see the notes after the results.", "structure": {"cell": {"a": 6.938, "b": 8.704, "c": 4.951, "beta": 103.75}, "sites": [["Ag", "2a", 0, 0, 0], ["Hf", "2a", 0, 0.6175, 0], ["Ge", "4c", 0.2094, 0.2885, 0.4142], ["O", "2b", 0, 0.2089, 0.5], ["O", "4c", 0.107, 0.8026, 0.2749], ["O", "4c", 0.164, 0.4654, 0.2548], ["O", "4c", 0.2449, 0.6479, 0.8193]], "relaxed_in": "r²SCAN", "starting_structure": "a calculated one from the Open Quantum Materials Database"}, "values": {"filled_shells": {"Ag 4d": {"electrons_per_atom": 9.4, "centre_eV": -2.43, "lower_mark_eV": -4.5, "upper_mark_eV": -0.7}, "Hf 5d": {"electrons_per_atom": 1.7, "centre_eV": -3.52, "lower_mark_eV": -5.8, "upper_mark_eV": -1.5}, "Ge 4s": {"electrons_per_atom": 0.5, "centre_eV": -7.47, "lower_mark_eV": -8.2, "upper_mark_eV": -5.5}, "Ge 4p": {"electrons_per_atom": 0.9, "centre_eV": -4.32, "lower_mark_eV": -5.6, "upper_mark_eV": -2.2}, "O 2p": {"electrons_per_atom": 5.0, "centre_eV": -2.63, "lower_mark_eV": -5.7, "upper_mark_eV": -0.7}}, "shares_within_0.3_eV_of_the_valence_band_top_percent": {"O 2p": 64, "Ag 4d": 31, "Ge 4p": 1, "Hf 5d": 1, "the rest": 3}, "shares_within_0.3_eV_of_the_conduction_band_bottom_percent": {"O 2p": 47, "Ag 4d": 47, "Ge 4p": 1, "Hf 5d": 1, "the rest": 4}, "shares_of_the_highest_filled_state_percent": {"O 2p": 67, "Ag 4d": 30, "the rest": 3}, "shares_of_the_lowest_empty_state_percent": {"Ag 4d": 50, "O 2p": 43, "Ge 4p": 1, "Hf 5d": 1, "the rest": 5}}, "ground_state": {"method": "r²SCAN", "program": "our DFT code", "energy_above_hull_meV_per_atom": 65, "magnetic_order": "antiferromagnetic"}, "notes_on_the_results": {"notes": ["The remaining notes are on the crystal's structure and ground state.", "Without a U, the gap in r²SCAN of a compound with moments on an open d shell can be several times too narrow."]}, "run_times": {"this_property": ["Our DFT code, r²SCAN single point with density of states (22 atoms, 120 k-points, 756-point k-mesh for the density of states, spin-polarised): 2.1 min on 16 vCPUs (AMD EPYC)."]}}